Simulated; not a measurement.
{"fragment": "CH3NCCH2", "formula": "C3H5N", "face": "ScSi(010)", "about": "Part of a network of reactions for the thermal atomic layer deposition of ScSi on itself. The slab was cut from the crystal at rev-vdW-DF2's lattice (a = 3.975, b = 9.870, c = 3.658 Å), and is 7.6 Å thick, with its lowest 50% of atoms held and Sc and Si outermost. In rev-vdW-DF2 it had the lowest surface energy of 26 endings of 9 low-index faces that aren't polar, each in its smallest cell, at chemical potentials midway between those of the film's equilibria with its two neighbouring solids. In rev-vdW-DF2's tests of this slab with Cl, CO and an adatom, a finer k-mesh than the energies' moved an energy of adsorption by up to 0.01 eV (0.6%), a wider cell (where the site was the same) by 0.007 eV (0.3%), and more held layers by 0.02 eV (1.1%), where the percentages are of those energies' mean size. Its low work function can bring the program's warning of density in the vacuum, but 7.5 Å more vacuum moved the energies of HN(CH₃)₂, CH₃ and Br by at most 0.001 eV (0.1% of their binding).", "method": "Plane-wave PAW DFT. rev-vdW-DF2 made the structures and vibrations, from starts that learned potentials proposed, and r²SCAN+rVV10, optB88-vdW and RPBE are single points on those structures. optB88-vdW is close kin to rev-vdW-DF2, so their agreement shows little, and RPBE has no dispersion, so it binds large fragments too weakly. A star marks what is adsorbed. Each fragment is alone in its cell on a clean face, where a film that grows is crowded and rough. Energies are electronic, with no zero-point energy unless they say so. The slab is Sc32Si32, with its lowest 32 atoms held, in a cell of 1.16 nm² by 25 Å, with a dipole correction. Its k-mesh is 2×2 shifted for structures and 3×3 for energies, which are extrapolated from a Gaussian smearing of 0.2 eV. Each energy had a search for lower electronic states. rev-vdW-DF2's also tested for a magnet, and the other methods have spin only where it found one. Free molecules and solids were relaxed in rev-vdW-DF2 too, in cells and meshes of their own, and each method has one cutoff for them and the slab. Atoms count as bonded within 1.22 times the sum of their covalent radii plus 0.1 Å, and hollows of different stacking aren't told apart. Wavenumbers are with the slab held still, so by the reduced mass the stretch of a bond to one of its atoms is too low, by up to about half where that atom is much the lighter.", "search": "The learned potential PET-MAD relaxed 112 starts, which were made by docking it at random sites. It then tried 64 changes to the lowest. Another learned potential relaxed 144 more starts. DFT relaxed 4 of the proposed structures.", "known_errors": ["Against 9 binding energies of H, O and small molecules on Ru, Rh and Ir, derived from measurements, the mean absolute error was 0.33 eV (29% of the mean size) in rev-vdW-DF2, 0.49 (43%) in r²SCAN+rVV10, 0.33 (29%) in optB88-vdW and 0.29 (25%) in RPBE. In rev-vdW-DF2, all of them were too strong. RPBE's error is mostly that of NH₃ and two alkanes, which it binds too weakly or not at all. In rev-vdW-DF2, 7 differences between them of over 0.2 eV (0.61 on average) were 25% off, and 100% had the right sign. So rev-vdW-DF2 missed our pass mark (0.2 eV and 25%, with differences under 50% off and 85% right in sign). Trends between faces are barely tested. No measured case had a halogen, a precursor or a large ligand, or was on Mo or a compound.", "A random 75 early fragments were searched again, about three times as hard and from another seed. In rev-vdW-DF2 that found a state over 0.1 eV lower (3% of a mean formation energy) in 6 of them, by at most 0.8 eV. The larger ones among them had had about 50 to 65 starts on PET-MAD, where later ones have 112."], "adsorption_energy_eV": {"reaction": "CH3NCCH2(g) → CH3NCCH2*", "rev-vdW-DF2": -2.76, "r²SCAN+rVV10": -2.92, "optB88-vdW": -2.8, "RPBE": -1.61, "range": "1.31 eV, 52% of their mean size (0.16 eV without RPBE)", "signs": "agree"}, "formation_energy_eV": {"reaction": "3 CH4(g) + NH3(g) → CH3NCCH2* + 5 H2(g)", "rev-vdW-DF2": 2.34, "r²SCAN+rVV10": 2.78, "optB88-vdW": 2.22, "RPBE": 3.76, "range": "1.54 eV, 55% of their mean size (0.56 eV without RPBE)", "signs": "agree"}, "desorption": {"about": "Whole, by detailed balance with an ideal gas, assuming that every collision sticks with no barrier, on 15 sites a nm². It may react sooner. The adsorbate's atoms vibrate harmonically on a rigid slab, with imaginary modes and those under 50 cm⁻¹ raised to that, which understates the entropy of what is loosely bound.", "°C": [200, 300, 400], "rev-vdW-DF2_zero_point_change_on_adsorbing_eV": 0.02, "free_energy_of_adsorption_at_10_Pa_eV": {"rev-vdW-DF2": [-1.37, -1.09, -0.8], "r²SCAN+rVV10": [-1.53, -1.24, -0.96], "optB88-vdW": [-1.41, -1.13, -0.84], "RPBE": [-0.22, 0.06, 0.35]}, "log10_rate_constant_per_s": {"rev-vdW-DF2": [-10.6, -5.6, -2.1], "r²SCAN+rVV10": [-12.3, -6.9, -3.2], "optB88-vdW": [-11.0, -5.9, -2.4], "RPBE": [1.7, 4.6, 6.6], "range": [14.0, 11.5, 9.8], "range_without_RPBE": [1.7, 1.3, 1.1]}}, "in_rev-vdW-DF2": {"bonded": "C to 2 Sc; C to 4 Sc and 1 Si; N to 2 Sc", "bonds_to_the_slab_Å": {"C1–Sc(s)": [2.65, 2.65], "C4–Si(s)": [1.9], "C4–Sc(s)": [2.77, 2.77, 2.79, 2.79], "N5–Sc(s)": [2.3, 2.3]}, "own_bonds_Å": {"C1–H2": 1.09, "C1–H3": 1.11, "C1–C4": 1.42, "C4–N5": 1.4, "N5–C6": 1.46, "C6–H7": 1.11, "C6–H8": 1.11, "C6–H9": 1.1}, "bader_charge_e": -1.81, "bader_charges_e": {"C1": -0.4, "H2": 0.03, "H3": -0.05, "C4": -0.5, "N5": -1.2, "C6": 0.32, "H7": -0.01, "H8": -0.01, "H9": 0.0}, "work_function_eV": {"clean": 2.93, "with_it": 2.91}, "d_band_centre_of_the_bonded_atoms_when_clean_eV": 1.38, "largest_move_of_a_slab_atom_Å": 0.41, "wavenumbers_cm-1": "101 135 138 222 238 255 317 344 416 614 634 705 822 1003 1081 1113 1143 1280 1392 1418 1432 1449 2828 2875 2914 2990 3082", "poses_and_their_eV_above_it_on_the_structures_mesh": [["C to 2 Sc; C to 4 Sc and 1 Si; N to 2 Sc", 0.0], ["C to 1 Sc; H to 1 Sc; C to 2 Sc; N to 1 Sc", 0.05], ["C to 2 Sc; H to 1 Sc; C to 4 Sc and 1 Si; N to 2 Sc", 0.08], ["C to 1 Sc; H to 1 Sc; C to 2 Sc; N to 1 Sc", 0.25]], "structure_Å": "C1 0.00 0.00 1.88; H2 -0.03 0.03 2.97; H3 0.76 -0.70 1.47; C4 -0.86 0.79 1.08; N5 -1.83 1.68 1.54; C6 -1.99 1.83 2.99; H7 -1.06 2.19 3.47; H8 -2.27 0.88 3.48; H9 -2.79 2.56 3.18; Sc(s) -0.70 -1.81 0.07; Sc(s) 1.74 0.85 0.07; Si(s) -0.85 0.78 -0.82; Sc(s) -1.19 3.36 0.09; Sc(s) -3.45 0.91 0.10"}, "run_times": ["a search for a fragment's poses with the learned potential PET-MAD (73 atoms): 495 s on 16 vCPUs (AMD EPYC).", "relaxations with a learned potential, and not DFT (73 atoms): 32 s on one shared H100.", "rev-vdW-DF2 relaxation of a slab, 5 runs (64 to 73 atoms): 62 to 159 s each on 16 vCPUs (AMD EPYC, Intel Xeon).", "rev-vdW-DF2 single point on a slab, with a search for lower electronic states, 4 runs (64 to 73 atoms): 26 to 242 s each on 16 vCPUs (AMD EPYC, Intel Xeon).", "r²SCAN+rVV10 single point on a slab, with a search for lower electronic states, 2 runs (64 to 73 atoms): 99 to 176 s each on 16 vCPUs (AMD EPYC).", "optB88-vdW single point on a slab, with a search for lower electronic states, 2 runs (64 to 73 atoms): 34 to 90 s each on 16 vCPUs (AMD EPYC, Intel Xeon).", "RPBE single point on a slab, with a search for lower electronic states, 2 runs (64 to 73 atoms): 48 to 74 s each on 16 vCPUs (Intel Xeon).", "rev-vdW-DF2 force constants of an adsorbate by finite differences in the DFT code, 2 runs (73 atoms): 333 to 391 s each on 16 vCPUs (AMD EPYC)."]}